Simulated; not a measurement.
{"series": "Ions by the loss of NH2 from MCl4(NH2), in the gas", "what_changes": "the central atom, M", "about": "These values are gathered from the members' own records, and the series may have further members that aren't given here. A pair of members is compared in the methods that have both. The methods disagree on it if two put it in opposite orders, each by more than any stated margin, and it's otherwise too close to tell if one is within that margin. Signs are counted likewise. A percentage is null where the mean size is within the margin. Agreement between methods doesn't show that they're right.", "quantities": [{"quantity": "the threshold at 0 K of dissociative attachment, with the electron on what is lost, in eV", "methods_and_checks": ["A threshold is the least energy that an electron has to bring for the parts at rest, with no barrier or resonance calculated, and a negative one means that the step gives out energy. Single points in PySCF, in a triple-zeta basis with diffuse functions (quadruple zeta for CCSD(T)), on ωB97X-D3(BJ) structures, with a shared spin–orbit shift and, unless the value is vertical, zero-point energy. A member may never have been made. Each ion has the lowest form that any start reached. Other isomers weren't searched for, and may lie lower. Thresholds of attachment aren't checked against measurements."], "members": [{"member": "e⁻ + TaCl4(NH2) → TaCl4 + NH2⁻", "ωB97M-V": 2.91, "PBE0-D3(BJ)": 3.04, "r²SCAN-D4": 3.07, "B2GP-PLYP-D3(BJ)": 3.09, "CCSD(T)": 2.95}, {"member": "e⁻ + MoCl4(NH2) → MoCl4 + NH2⁻", "ωB97M-V": 1.37, "PBE0-D3(BJ)": 1.57, "r²SCAN-D4": 1.67, "B2GP-PLYP-D3(BJ)": 1.65, "CCSD(T)": 1.53}, {"member": "e⁻ + WCl4(NH2) → WCl4 + NH2⁻", "ωB97M-V": 2.37, "PBE0-D3(BJ)": 2.55, "r²SCAN-D4": 2.58, "B2GP-PLYP-D3(BJ)": 2.58, "CCSD(T)": 2.43}], "agreement": {"margin": 0.05, "all methods": {"on_each_member's_sign": {"agree": 3, "disagree": 0}, "on_each_pair's_order": {"agree": 3, "disagree": 0}}, "PBE0-D3(BJ) against ωB97M-V": {"on_each_member's_sign": {"agree": 3, "disagree": 0}, "on_each_pair's_order": {"agree": 3, "disagree": 0}, "mean_difference": 0.17, "mean_absolute_difference_as_percent_of_the_mean_size": 7.7, "mean_absolute_difference_in_changes_between_members_as_percent_of_their_mean_size": 4.5}, "r²SCAN-D4 against ωB97M-V": {"on_each_member's_sign": {"agree": 3, "disagree": 0}, "on_each_pair's_order": {"agree": 3, "disagree": 0}, "mean_difference": 0.223, "mean_absolute_difference_as_percent_of_the_mean_size": 10.1, "mean_absolute_difference_in_changes_between_members_as_percent_of_their_mean_size": 9.1}, "B2GP-PLYP-D3(BJ) against ωB97M-V": {"on_each_member's_sign": {"agree": 3, "disagree": 0}, "on_each_pair's_order": {"agree": 3, "disagree": 0}, "mean_difference": 0.223, "mean_absolute_difference_as_percent_of_the_mean_size": 10.1, "mean_absolute_difference_in_changes_between_members_as_percent_of_their_mean_size": 6.5}, "CCSD(T) against ωB97M-V": {"on_each_member's_sign": {"agree": 3, "disagree": 0}, "on_each_pair's_order": {"agree": 3, "disagree": 0}, "mean_difference": 0.0867, "mean_absolute_difference_as_percent_of_the_mean_size": 3.9, "mean_absolute_difference_in_changes_between_members_as_percent_of_their_mean_size": 7.8}}}, {"quantity": "the threshold at 0 K of dissociative ionisation, in eV", "methods_and_checks": ["A threshold is the least energy that an electron has to bring for the parts at rest, with no barrier or resonance calculated, and a negative one means that the step gives out energy. Single points in PySCF, in a triple-zeta basis with diffuse functions (quadruple zeta for CCSD(T)), on ωB97X-D3(BJ) structures, with a shared spin–orbit shift and, unless the value is vertical, zero-point energy. A member may never have been made. Each ion has the lowest form that any start reached. Other isomers weren't searched for, and may lie lower. The check that follows covers only the members that are marked as within it. On 16 measured thresholds of dissociative ionisation (of halomethanes, three hydrides and three carbonyls), ωB97M-V is off by a mean of 0.25 eV (2.1%), which passes the limit of 3% that was set beforehand, as do its trends."], "members": [{"member": "e⁻ + TaCl4(NH2) → TaCl4⁺ + NH2 + 2 e⁻", "ωB97M-V": 10.83, "PBE0-D3(BJ)": 10.71, "r²SCAN-D4": 10.63, "B2GP-PLYP-D3(BJ)": 10.76, "CCSD(T)": 10.81}, {"member": "e⁻ + MoCl4(NH2) → MoCl4⁺ + NH2 + 2 e⁻", "ωB97M-V": 11.01, "PBE0-D3(BJ)": 10.91, "r²SCAN-D4": 10.82, "B2GP-PLYP-D3(BJ)": 10.9, "CCSD(T)": 11.04}, {"member": "e⁻ + WCl4(NH2) → WCl4⁺ + NH2 + 2 e⁻", "ωB97M-V": 11.3, "PBE0-D3(BJ)": 11.18, "r²SCAN-D4": 11.07, "B2GP-PLYP-D3(BJ)": 11.21, "CCSD(T)": 11.28}], "agreement": {"margin": 0.05, "all methods": {"on_each_member's_sign": {"agree": 3, "disagree": 0}, "on_each_pair's_order": {"agree": 3, "disagree": 0}}, "PBE0-D3(BJ) against ωB97M-V": {"on_each_member's_sign": {"agree": 3, "disagree": 0}, "on_each_pair's_order": {"agree": 3, "disagree": 0}, "mean_difference": -0.113, "mean_absolute_difference_as_percent_of_the_mean_size": 1.0, "mean_absolute_difference_in_changes_between_members_as_percent_of_their_mean_size": 4.3}, "r²SCAN-D4 against ωB97M-V": {"on_each_member's_sign": {"agree": 3, "disagree": 0}, "on_each_pair's_order": {"agree": 3, "disagree": 0}, "mean_difference": -0.207, "mean_absolute_difference_as_percent_of_the_mean_size": 1.9, "mean_absolute_difference_in_changes_between_members_as_percent_of_their_mean_size": 8.5}, "B2GP-PLYP-D3(BJ) against ωB97M-V": {"on_each_member's_sign": {"agree": 3, "disagree": 0}, "on_each_pair's_order": {"agree": 3, "disagree": 0}, "mean_difference": -0.09, "mean_absolute_difference_as_percent_of_the_mean_size": 0.8, "mean_absolute_difference_in_changes_between_members_as_percent_of_their_mean_size": 8.5}, "CCSD(T) against ωB97M-V": {"on_each_member's_sign": {"agree": 3, "disagree": 0}, "on_each_pair's_order": {"agree": 3, "disagree": 0}, "mean_difference": -0.00333, "mean_absolute_difference_as_percent_of_the_mean_size": 0.2, "mean_absolute_difference_in_changes_between_members_as_percent_of_their_mean_size": 10.6}}}, {"quantity": "the threshold at 0 K of dissociative attachment, with the electron on what remains, in eV", "methods_and_checks": ["A threshold is the least energy that an electron has to bring for the parts at rest, with no barrier or resonance calculated, and a negative one means that the step gives out energy. Single points in PySCF, in a triple-zeta basis with diffuse functions (quadruple zeta for CCSD(T)), on ωB97X-D3(BJ) structures, with a shared spin–orbit shift and, unless the value is vertical, zero-point energy. A member may never have been made. Each ion has the lowest form that any start reached. Other isomers weren't searched for, and may lie lower. Thresholds of attachment aren't checked against measurements."], "members": [{"member": "e⁻ + TaCl4(NH2) → TaCl4⁻ + NH2", "note": "The singlet of TaCl4⁻ lies too close to its triplet to be sure of its spin.", "ωB97M-V": 1.65, "PBE0-D3(BJ)": 1.79, "r²SCAN-D4": 1.91, "B2GP-PLYP-D3(BJ)": 1.99, "CCSD(T)": 1.85}, {"member": "e⁻ + MoCl4(NH2) → MoCl4⁻ + NH2", "note": "CCSD(T) is unsure, since its triples move it by 0.78 eV for this value.", "ωB97M-V": -0.88, "PBE0-D3(BJ)": -0.58, "r²SCAN-D4": -0.3, "B2GP-PLYP-D3(BJ)": -0.37, "CCSD(T)": -0.58}, {"member": "e⁻ + WCl4(NH2) → WCl4⁻ + NH2", "ωB97M-V": 0.74, "PBE0-D3(BJ)": 0.96, "r²SCAN-D4": 1.15, "B2GP-PLYP-D3(BJ)": 1.13, "CCSD(T)": 0.89}], "agreement": {"margin": 0.05, "all methods": {"on_each_member's_sign": {"agree": 3, "disagree": 0}, "on_each_pair's_order": {"agree": 3, "disagree": 0}}, "PBE0-D3(BJ) against ωB97M-V": {"on_each_member's_sign": {"agree": 3, "disagree": 0}, "on_each_pair's_order": {"agree": 3, "disagree": 0}, "mean_difference": 0.22, "mean_absolute_difference_as_percent_of_the_mean_size": 20.2, "mean_absolute_difference_in_changes_between_members_as_percent_of_their_mean_size": 6.3}, "r²SCAN-D4 against ωB97M-V": {"on_each_member's_sign": {"agree": 3, "disagree": 0}, "on_each_pair's_order": {"agree": 3, "disagree": 0}, "mean_difference": 0.417, "mean_absolute_difference_as_percent_of_the_mean_size": 38.2, "mean_absolute_difference_in_changes_between_members_as_percent_of_their_mean_size": 12.6}, "B2GP-PLYP-D3(BJ) against ωB97M-V": {"on_each_member's_sign": {"agree": 3, "disagree": 0}, "on_each_pair's_order": {"agree": 3, "disagree": 0}, "mean_difference": 0.413, "mean_absolute_difference_as_percent_of_the_mean_size": 37.9, "mean_absolute_difference_in_changes_between_members_as_percent_of_their_mean_size": 6.7}, "CCSD(T) against ωB97M-V": {"on_each_member's_sign": {"agree": 3, "disagree": 0}, "on_each_pair's_order": {"agree": 3, "disagree": 0}, "mean_difference": 0.217, "mean_absolute_difference_as_percent_of_the_mean_size": 19.9, "mean_absolute_difference_in_changes_between_members_as_percent_of_their_mean_size": 5.9}}}]}